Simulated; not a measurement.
{"formula": "C10H8Br2CdCl2N2", "space_group": "P2_1/c", "property": "spin–orbit splittings at the band edges", "method": {"name": "r²SCAN with spin–orbit coupling", "program": "dft", "known_error": "In our tests on 11 semiconductors with no atom heavier than tellurium, r²SCAN's split-off energies were typically 5% under the measured ones (in Carrier and Wei, arXiv:cond-mat/0403409), while its gaps are usually too narrow, and its spin splittings have had only one test against measurement (Sakano et al., arXiv:1205.3005)."}, "notes": ["The bands, and so the gap, were made self-consistent with spin–orbit coupling, with no atom moved.", "The crystal has an inversion, which with time reversal keeps every level twofold, so no band's spins are split.", "Coordinates of k are in the reciprocal axes of the conventional cell.", "The remaining notes are on the crystal's structure and ground state.", "The gap in r²SCAN+rVV10 is typically 20 to 30% too narrow, by our tests."], "structure": {"cell": {"a": 3.807, "b": 14.414, "c": 11.697, "beta": 89.98}, "sites": [["N", "4e", 0.0085, 0.159, 0.952], ["H", "4e", 0.0126, 0.0813, 0.3692], ["H", "4e", 0.2404, 0.6997, 0.2616], ["H", "4e", 0.2336, 0.6333, 0.7019], ["H", "4e", 0.2495, 0.1964, 0.1032], ["Cd", "2a", 0, 0, 0], ["C", "4e", 0.0108, 0.154, 0.3925], ["C", "4e", 0.1276, 0.7205, 0.1806], ["C", "4e", 0.1248, 0.687, 0.6479], ["C", "4e", 0.1416, 0.2222, 0.0236], ["C", "4e", 0.1442, 0.1842, 0.4964], ["Br", "4e", 0.324, 0.0992, 0.6046], ["Cl", "4e", 0.5009, 0.5311, 0.3461]], "relaxed_in": "r²SCAN+rVV10", "starting_structure": "a measured one from the Crystallography Open Database"}, "values": {"r²SCAN_gap_without_the_coupling_eV": 3.79, "r²SCAN_gap_with_the_coupling_eV": 3.78, "valence_top_at": "zone-boundary point k = (0, 0.5, 0.5)", "conduction_bottom_at": "zone-boundary point k = (0.5, 0, 0)", "valence_spin_splitting_meV": 0, "valence_spin_splitting_coefficient_α_eV_Å": 0, "conduction_spin_splitting_meV": 0, "conduction_spin_splitting_coefficient_α_eV_Å": 0}, "ground_state": {"method": "r²SCAN+rVV10", "program": "dft", "energy_above_hull_meV_per_atom": 303, "magnetic_order": "none"}, "notes_on_the_results": {"notes": ["Without the coupling, neither edge is a threefold level that lies clear of the other bands, so no split-off energy is given."]}, "run_times": {"this_property": ["r²SCAN single point, 2 runs (50 atoms): 8 s (20 k-points) and 19 s (64 k-points) on 16 vCPUs (AMD EPYC).", "r²SCAN single point with band energies, 2 runs (50 atoms, 20 k-points): 18 s (bands at 35 k-points) and 28 s (bands at 86 k-points) on 16 vCPUs (AMD EPYC).", "r²SCAN+SOC single point with band energies (50 atoms, 20 k-points, with a search for the band edges over many further k-points): 56 s on 16 vCPUs (Intel Xeon).", "Together these used 34 vCPU-minutes."]}}